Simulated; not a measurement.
{"formula": "Ba2P2Se6", "space_group": "P2_1/c", "property": "effective masses", "method": {"name": "r²SCAN+rVV10 without spin–orbit coupling or phonons, as the bare bands' conductivity masses, averaged over each edge's carriers at 300 K", "program": "The DFT code and BoltzTraP2 26.3.1", "known_error": "In our tests against HSE06 with spin–orbit coupling, r²SCAN's mean masses were 8% off for the electrons of 12 semiconductors and 13% off for the holes of nine, which were mostly too light."}, "notes": ["A carrier's mass is the harmonic mean over directions.", "The distance to the next band is the least at one k-point, among the states within 0.1 eV of the edge.", "Coordinates of k are in the reciprocal axes of the conventional cell.", "The remaining notes are on the crystal's structure and ground state.", "The gap in r²SCAN+rVV10 is typically 20 to 30% too narrow, by our tests."], "caution": "The crystal's structure or ground state is in some doubt; see the notes after the results.", "values": {"electron_mass_mₑ": 1.1, "electron_masses_by_direction_mₑ": {"at 21° from the normal to the bc plane": 0.99, "along b": 1.1, "at 21° from c": 1.3}, "electron_density_of_states_mass_mₑ": 2.6, "effective_density_of_conduction_states_at_300_K_per_cm3": 1.1e+20, "conduction_bottom_at": "near k = (0.15, 0.34, −0.54)", "distance_to_the_next_conduction_band_eV": 0.0, "hole_mass_mₑ": 1.6, "hole_masses_by_direction_mₑ": {"at 5° from c": 1.0, "along b": 1.8, "at 5° from the normal to the bc plane": 3.7}, "hole_density_of_states_mass_mₑ": 3.3, "effective_density_of_valence_states_at_300_K_per_cm3": 1.5e+20, "valence_top_at": "zone-boundary point k = (0.5, 0, 0)", "distance_to_the_next_valence_band_eV": 0.0}, "structure": {"cell": {"a": 7.037, "b": 7.861, "c": 12.436, "beta": 123.63}, "sites": [["Ba", "4e", 0.2096, 0.0925, 0.2498], ["P", "4e", 0.1054, 0.6116, 0.0599], ["Se", "4e", 0.1449, 0.202, 0.9631], ["Se", "4e", 0.2847, 0.706, 0.9734], ["Se", "4e", 0.3255, 0.5173, 0.2571]], "relaxed_in": "r²SCAN+rVV10", "starting_structure": "a measured one from the Crystallography Open Database"}, "ground_state": {"method": "r²SCAN+rVV10", "program": "dft", "energy_above_hull_meV_per_atom": 0, "magnetic_order": "none"}, "notes_on_the_results": {"notes": ["The remaining notes are on the crystal's structure and ground state.", "Learned potentials relaxed some other structures of this formula and put them higher, and DFT didn't calculate them, so one may still be lower."]}, "run_times": {"this_property": ["r²SCAN+rVV10 single point with band energies, 6 runs (20 atoms, 24 k-points): from 39 s (bands at 33 k-points) to 1.9 min (bands at 320 k-points) on 16 vCPUs, summing to 8.9 min.", "r²SCAN+rVV10 single point with band energies (20 atoms, 24 k-points, bands at 1 k-point): 51 s on 4 vCPUs (AMD EPYC).", "BoltzTraP2, band interpolation and Boltzmann transport (20 atoms, 9 bands, 651 irreducible k-points): 13 s on 4 vCPUs (AMD EPYC).", "Together these used 2.5 vCPU-hours."]}}